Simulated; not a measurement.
{"formula": "Rb4SiO4", "space_group": "P-1", "property": "relaxed structure and formation energy", "method": {"name": "r²SCAN", "program": "dft", "known_error": "On oxides and halides in our tests, it missed measured formation enthalpies by 0.07 eV per atom and volumes by 1% on average. Its competing phases and elements may have used any of our builds. Put on one zero, their energies agreed within 0.13 meV per atom in nine of ten, but about one magnetic run in fifty ended in another state."}, "notes": ["A learned potential took the relaxation's first steps, and DFT finished it. No distortion of lower symmetry was looked for, except any that an order of spins or orbitals brings, so the crystal may be unstable against one.", "The hull is built from a list of measured and predicted phases of these elements, in the same method. Most of those were relaxed by a learned potential and then loosely by DFT, which in a few left the potential's cell as it was.", "A label such as Rb1 counts that element's sites, in the structure's order.", "The formation energy is relative to bcc Rb, diamond Si and O₂ molecules.", "The relaxed crystal is itself among the listed phases, one from the Materials Project.", "The gap in r²SCAN is typically 20 to 30% too narrow, by our tests."], "values": {"formation_energy_eV_per_atom": -2.147, "energy_above_hull_meV_per_atom": 0, "cohesive_energy_eV_per_atom": 4.26, "band_gap_eV": 3.26, "gap_is_direct": false, "least_direct_gap_eV": 3.31, "density_g_per_cm3": 4.0, "volume_Å3_per_atom": 20.01, "magnetic_order": "none", "dimensions_of_bonding": 3, "is_polar": false, "nearest_neighbours_Å": {"Si–O": 1.66, "Rb–O": 2.69}, "neighbours": {"Rb1": "5 O at 2.73 to 3.17 Å", "Rb2": "6 O (5 at 2.79 to 3.01 and 1 at 3.44 Å), 1 Si at 3.29 Å and 1 Rb at 3.40 Å [1 more O at 3.98 Å]", "Rb3": "5 O (4 at 2.69 to 2.84 and 1 at 3.26 Å)", "Rb4": "6 O at 2.71 to 3.35 Å [1 more O at 3.99 Å]", "Si": "4 O at 1.66 Å [SiO₄ tetrahedron]", "O1 and O4": "1 Si at 1.66 Å and 6 Rb at 2.80 to 3.44 Å", "O2 and O3": "1 Si at 1.66 Å and 5 Rb at 2.69 to 3.00 Å"}, "lowest_mixture_of_other_formulas": [{"formula": "Rb6Si2O7", "space_group": "P2_1/c", "share_of_atoms": 0.833, "formation_energy_eV_per_atom": -2.319, "structure_is_from": "the Materials Project"}, {"formula": "Rb2O", "space_group": "Fm-3m", "share_of_atoms": 0.167, "formation_energy_eV_per_atom": -1.059, "structure_is_from": "the Materials Project"}], "energy_above_that_mixture_meV_per_atom": -38}, "structure": {"cell": {"a": 6.716, "b": 6.815, "c": 9.287, "alpha": 82.98, "beta": 73.89, "gamma": 61.92}, "sites": [["Rb", "2i", -0.0026, 0.2333, 0.0562], ["Rb", "2i", 0.1451, 0.299, 0.6352], ["Rb", "2i", 0.2471, 0.7867, 0.5433], ["Rb", "2i", 0.4281, 0.7447, 0.1363], ["Si", "2i", 0.3654, 0.2694, 0.2475], ["O", "2i", 0.2145, 0.1362, 0.3355], ["O", "2i", 0.2357, 0.4322, 0.1194], ["O", "2i", 0.3548, 0.4375, 0.3674], ["O", "2i", 0.3613, 0.9092, 0.8295]], "relaxed_in": "r²SCAN", "before_relaxation": {"source": "a calculated one from the Materials Project", "space_group": "P-1", "cell": {"a": 6.729, "b": 6.823, "c": 9.283, "alpha": 82.67, "beta": 73.92, "gamma": 61.77}, "sites": [["Rb", "2i", 0.0007, 0.2298, 0.0564], ["Rb", "2i", 0.1463, 0.293, 0.6358], ["Rb", "2i", 0.2467, 0.7832, 0.5431], ["Rb", "2i", 0.4337, 0.7396, 0.1356], ["Si", "2i", 0.3637, 0.2691, 0.2478], ["O", "2i", 0.2181, 0.1306, 0.3347], ["O", "2i", 0.2304, 0.435, 0.1211], ["O", "2i", 0.353, 0.4349, 0.3688], ["O", "2i", 0.3628, 0.906, 0.8314]]}}, "notes_on_the_results": {"notes": ["Another structure of this formula, one from the Materials Project in space group P2_1/c, lies 2 meV per atom below the crystal, which counts as a tie, and has nearly the same volume.", "No moments survive from a start with parallel spins.", "The band gap is indirect, from the zone-boundary point k = (0.5, 0, 0) to Γ. The least direct gap lies at Γ. Here k is in the reciprocal axes of the conventional cell."]}, "run_times": {"relaxation_and_ground_state": ["The learned potential PET-MAD, first guess at the structure, which DFT may not use (18 atoms): 12 s on 4 vCPUs (AMD EPYC).", "r²SCAN single point, 2 runs (18 atoms): 17 s (32 k-points, spin-polarised) and 19 s (120 k-points) on 16 vCPUs (Intel Xeon).", "r²SCAN relaxation (18 atoms, 32 k-points, 5 steps): 19 s on 16 vCPUs (Intel Xeon).", "r²SCAN single point with band energies, 2 runs (18 atoms, 32 k-points): 5 s (bands at 14 k-points) and 14 s (bands at 104 k-points) on 16 vCPUs (Intel Xeon).", "Together these used 21 vCPU-minutes."]}}